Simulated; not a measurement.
{"material": "amorphous Ge₀.₆Al₀.₄O₁.₈ on GaN", "family": "amorphous insulators on GaN and silicon carbide", "design": {"channel": "GaN", "host": "Ge", "guest": "Al", "share": 0.4, "nitrogen": 0}, "what": "one periodic stack of amorphous Ge₀.₆Al₀.₄O₁.₈ and GaN(0001), with two interfaces", "formula": "Al18Ga120Ge27H18N120O90", "method": "Quenched from the melt with the learned potential PET-MAD, and partly relaxed in r²SCAN with the channel's inner planes held. The barriers use this stack's line-up, HSE06 edges for the channel, and dielectric-dependent PBE0 edges for the vibrating glass. The channel is two mirrored halves, whose backs are capped with hydrogen and face each other across a gap.", "check_against_measurements": {"summary": "Barriers for holes were compared with 18 photoemission values from three groups, mostly of simple oxides on GaN. A change of insulator within one group's values was 0.63 eV off, against 1.03 eV for predicting no change, but among the metal oxides alone it was hardly better than predicting no change. Barriers for electrons failed the same check (1.6 eV off, no better than no change), and oxynitrides, the interface's own dipole and the other properties are unchecked.", "properties": {"barrier for holes": {"bar": "missed, with an error in a change of 0.63 eV, where 0.5 was allowed and predicting no change gives 1.03", "least_change_taken_as_resolved": "0.65 eV"}}, "failed": {"barrier for electrons": "an error in a change of 1.63 eV, against a bar of 0.50 and 1.60 for predicting no change"}}, "known_limit": "Against 12 measured cases on GaN and SiC, ten of this method's conduction edges were within about 0.8 eV, as often high as low. MgO's was about 3 eV too low, and that of an oxide of Al and Ti 1.5 eV too high. So a change in the barrier for electrons between insulators was no better than predicting none.", "caveats": ["By our own rule, a cell is partly crystallised if its cations' strongest Bragg peak is over half a perfect crystal's. Glassy ones have 0.15 to 0.4 of it, and some lie between.", "The hybrid's gaps of these glasses can miss those of real films by about 2 eV either way. Silica's is 9.9 eV against a measured 8.9 (Afanas'ev and Stesmans, 2000), and MgO's barriers on GaN are 2.3 eV for holes and 0.1 for electrons, against a measured 1.2 and 2.8 (Supardan and colleagues, 2019)."], "quench_ps": 13.8, "partly_crystallised": false, "strongest_bragg_peak_of_the_cations": 0.156, "barriers_ev": {"electrons": 1.155, "holes": 2.356}, "r2scan_gap_at_one_k_point_ev": 2.206, "largest_force_left_ev_angstrom": 0.081, "structure_from_learned_potential": {"lattice_angstrom": [[9.567, 5.524, 0.0], [-9.567, 5.524, 0.0], [0.0, 0.0, 47.768]], "sites_fractional": [["Ga", 0.9999, 0.494, 0.5863], ["Ga", 0.1728, 0.8341, 0.5863], ["Ga", 0.9954, 0.9935, 0.5883], ["Ga", 0.1692, 0.3339, 0.5862], ["Ga", 0.3382, 0.6688, 0.5887], ["Ga", 0.3355, 0.17, 0.5876], ["Ga", 0.5046, 0.5166, 0.5876], ["Ga", 0.6577, 0.8188, 0.5907], ["Ga", 0.5012, 0.0033, 0.5886], ["Ga", 0.6666, 0.3341, 0.5853], ["Ga", 0.8398, 0.6616, 0.5865], ["Ga", 0.8352, 0.1619, 0.5885], ["N", 0.1675, 0.6637, 0.5743], ["N", 0.3361, 0.0031, 0.5736], ["N", 0.1629, 0.1611, 0.5751], ["N", 0.3331, 0.5017, 0.5732], ["N", 0.5033, 0.8382, 0.5747], ["N", 0.5002, 0.3418, 0.5743], ["N", 0.6808, 0.6689, 0.5731], ["N", 0.828, 0.991, 0.5758], ["N", 0.67, 0.1662, 0.5747], ["N", 0.8359, 0.4974, 0.5728], ["N", 0.0035, 0.8322, 0.5745], ["N", 0.9986, 0.3269, 0.5729], ["Ga", 0.1673, 0.6659, 0.5334], ["Ga", 0.3343, 0.0006, 0.5331], ["Ga", 0.166, 0.1656, 0.5336], ["Ga", 0.3335, 0.5007, 0.533], ["Ga", 0.501, 0.8343, 0.534], ["Ga", 0.4996, 0.3352, 0.5334], ["Ga", 0.6685, 0.6674, 0.533], ["Ga", 0.8318, 0.998, 0.5342], ["Ga", 0.6673, 0.1657, 0.5335], ["Ga", 0.8338, 0.5, 0.5325], ["Ga", 0.0002, 0.8333, 0.5332], ["Ga", 0.9994, 0.3321, 0.5328], ["N", 0.0, 0.5, 0.5196], ["N", 0.1667, 0.8333, 0.5196], ["N", 0.0, 0.0, 0.5196], ["N", 0.1667, 0.3333, 0.5196], ["N", 0.3333, 0.6667, 0.5196], ["N", 0.3333, 0.1667, 0.5196], ["N", 0.5, 0.5, 0.5196], ["N", 0.6667, 0.8333, 0.5196], ["N", 0.5, 0.0, 0.5196], ["N", 0.6667, 0.3333, 0.5196], ["N", 0.8333, 0.6667, 0.5196], ["N", 0.8333, 0.1667, 0.5196], ["Ga", 0.0, 0.5, 0.4786], ["Ga", 0.1667, 0.8333, 0.4786], ["Ga", 0.0, 0.0, 0.4786], ["Ga", 0.1667, 0.3333, 0.4786], ["Ga", 0.3333, 0.6667, 0.4786], ["Ga", 0.3333, 0.1667, 0.4786], ["Ga", 0.5, 0.5, 0.4786], ["Ga", 0.6667, 0.8333, 0.4786], ["Ga", 0.5, 0.0, 0.4786], ["Ga", 0.6667, 0.3333, 0.4786], ["Ga", 0.8333, 0.6667, 0.4786], ["Ga", 0.8333, 0.1667, 0.4786], ["N", 0.1667, 0.6667, 0.4652], ["N", 0.3333, 1.0, 0.4652], ["N", 0.1667, 0.1667, 0.4652], ["N", 0.3333, 0.5, 0.4652], ["N", 0.5, 0.8333, 0.4652], ["N", 0.5, 0.3333, 0.4652], ["N", 0.6667, 0.6667, 0.4652], ["N", 0.8333, 1.0, 0.4652], ["N", 0.6667, 0.1667, 0.4652], ["N", 0.8333, 0.5, 0.4652], ["N", 0.0, 0.8333, 0.4652], ["N", 1.0, 0.3333, 0.4652], ["Ga", 0.1667, 0.6667, 0.4243], ["Ga", 0.3333, 1.0, 0.4243], ["Ga", 0.1667, 0.1667, 0.4243], ["Ga", 0.3333, 0.5, 0.4243], ["Ga", 0.5, 0.8333, 0.4243], ["Ga", 0.5, 0.3333, 0.4243], ["Ga", 0.6667, 0.6667, 0.4243], ["Ga", 0.8333, 1.0, 0.4243], ["Ga", 0.6667, 0.1667, 0.4243], ["Ga", 0.8333, 0.5, 0.4243], ["Ga", 0.0, 0.8333, 0.4243], ["Ga", 1.0, 0.3333, 0.4243], ["N", 0.0, 0.5, 0.4109], ["N", 0.1667, 0.8333, 0.4109], ["N", 0.0, 0.0, 0.4109], ["N", 0.1667, 0.3333, 0.4109], ["N", 0.3333, 0.6667, 0.4109], ["N", 0.3333, 0.1667, 0.4109], ["N", 0.5, 0.5, 0.4109], ["N", 0.6667, 0.8333, 0.4109], ["N", 0.5, 0.0, 0.4109], ["N", 0.6667, 0.3333, 0.4109], ["N", 0.8333, 0.6667, 0.4109], ["N", 0.8333, 0.1667, 0.4109], ["Ga", 0.0, 0.5, 0.3699], ["Ga", 0.1667, 0.8333, 0.3699], ["Ga", 0.0, 0.0, 0.3699], ["Ga", 0.1667, 0.3333, 0.3699], ["Ga", 0.3333, 0.6667, 0.3699], ["Ga", 0.3333, 0.1667, 0.3699], ["Ga", 0.5, 0.5, 0.3699], ["Ga", 0.6667, 0.8333, 0.3699], ["Ga", 0.5, 0.0, 0.3699], ["Ga", 0.6667, 0.3333, 0.3699], ["Ga", 0.8333, 0.6667, 0.3699], ["Ga", 0.8333, 0.1667, 0.3699], ["N", 0.1667, 0.6667, 0.3565], ["N", 0.3333, 1.0, 0.3565], ["N", 0.1667, 0.1667, 0.3565], ["N", 0.3333, 0.5, 0.3565], ["N", 0.5, 0.8333, 0.3565], ["N", 0.5, 0.3333, 0.3565], ["N", 0.6667, 0.6667, 0.3565], ["N", 0.8333, 1.0, 0.3565], ["N", 0.6667, 0.1667, 0.3565], ["N", 0.8333, 0.5, 0.3565], ["N", 0.0, 0.8333, 0.3565], ["N", 1.0, 0.3333, 0.3565], ["H", 0.3333, 1.0, 0.3351], ["H", 0.1667, 0.1667, 0.3351], ["H", 0.3333, 0.5, 0.3351], ["H", 0.5, 0.8333, 0.3351], ["H", 0.6667, 0.6667, 0.3351], ["H", 0.6667, 0.1667, 0.3351], ["H", 0.8333, 0.5, 0.3351], ["H", 0.0, 0.8333, 0.3351], ["H", 1.0, 0.3333, 0.3351], ["Ga", 0.9959, 0.497, 0.0], ["Ga", 0.1694, 0.8351, 0.0067], ["Ga", 0.0006, 0.0032, 0.9996], ["Ga", 0.1688, 0.3333, 0.9993], ["Ga", 0.3332, 0.6618, 0.9989], ["Ga", 0.3366, 0.17, 0.9996], ["Ga", 0.5057, 0.5077, 0.0008], ["Ga", 0.672, 0.8379, 0.0006], ["Ga", 0.5078, 0.9999, 0.9991], ["Ga", 0.663, 0.3335, 0.9964], ["Ga", 0.8328, 0.6644, 0.002], ["Ga", 0.8386, 0.1711, 0.9998], ["N", 0.1651, 0.6656, 0.0132], ["N", 0.3393, 0.0021, 0.0127], ["N", 0.1685, 0.1669, 0.0132], ["N", 0.3334, 0.498, 0.0136], ["N", 0.4991, 0.8282, 0.0131], ["N", 0.5001, 0.3366, 0.0131], ["N", 0.6711, 0.6727, 0.0153], ["N", 0.8362, 0.003, 0.0142], ["N", 0.6698, 0.1706, 0.0123], ["N", 0.8291, 0.4959, 0.0138], ["N", 0.0027, 0.8367, 0.0133], ["N", 0.006, 0.3362, 0.0137], ["Ga", 0.1663, 0.6644, 0.0548], ["Ga", 0.3364, 0.0024, 0.0547], ["Ga", 0.1671, 0.1673, 0.054], ["Ga", 0.3333, 0.4993, 0.0541], ["Ga", 0.4999, 0.8321, 0.0539], ["Ga", 0.5011, 0.3345, 0.0538], ["Ga", 0.6667, 0.6675, 0.055], ["Ga", 0.8335, 0.0004, 0.0545], ["Ga", 0.6678, 0.1684, 0.0534], ["Ga", 0.8318, 0.4982, 0.0541], ["Ga", 0.9986, 0.8339, 0.055], ["Ga", 0.0011, 0.3333, 0.0542], ["N", 0.0, 0.5, 0.0678], ["N", 0.1667, 0.8333, 0.0678], ["N", 0.0, 0.0, 0.0678], ["N", 0.1667, 0.3333, 0.0678], ["N", 0.3333, 0.6667, 0.0678], ["N", 0.3333, 0.1667, 0.0678], ["N", 0.5, 0.5, 0.0678], ["N", 0.6667, 0.8333, 0.0678], ["N", 0.5, 0.0, 0.0678], ["N", 0.6667, 0.3333, 0.0678], ["N", 0.8333, 0.6667, 0.0678], ["N", 0.8333, 0.1667, 0.0678], ["Ga", 0.0, 0.5, 0.1087], ["Ga", 0.1667, 0.8333, 0.1087], ["Ga", 0.0, 0.0, 0.1087], ["Ga", 0.1667, 0.3333, 0.1087], ["Ga", 0.3333, 0.6667, 0.1087], ["Ga", 0.3333, 0.1667, 0.1087], ["Ga", 0.5, 0.5, 0.1087], ["Ga", 0.6667, 0.8333, 0.1087], ["Ga", 0.5, 0.0, 0.1087], ["Ga", 0.6667, 0.3333, 0.1087], ["Ga", 0.8333, 0.6667, 0.1087], ["Ga", 0.8333, 0.1667, 0.1087], ["N", 0.1667, 0.6667, 0.1221], ["N", 0.3333, 1.0, 0.1221], ["N", 0.1667, 0.1667, 0.1221], ["N", 0.3333, 0.5, 0.1221], ["N", 0.5, 0.8333, 0.1221], ["N", 0.5, 0.3333, 0.1221], ["N", 0.6667, 0.6667, 0.1221], ["N", 0.8333, 1.0, 0.1221], ["N", 0.6667, 0.1667, 0.1221], ["N", 0.8333, 0.5, 0.1221], ["N", 0.0, 0.8333, 0.1221], ["N", 1.0, 0.3333, 0.1221], ["Ga", 0.1667, 0.6667, 0.1631], ["Ga", 0.3333, 1.0, 0.1631], ["Ga", 0.1667, 0.1667, 0.1631], ["Ga", 0.3333, 0.5, 0.1631], ["Ga", 0.5, 0.8333, 0.1631], ["Ga", 0.5, 0.3333, 0.1631], ["Ga", 0.6667, 0.6667, 0.1631], ["Ga", 0.8333, 1.0, 0.1631], ["Ga", 0.6667, 0.1667, 0.1631], ["Ga", 0.8333, 0.5, 0.1631], ["Ga", 0.0, 0.8333, 0.1631], ["Ga", 1.0, 0.3333, 0.1631], ["N", 0.0, 0.5, 0.1765], ["N", 0.1667, 0.8333, 0.1765], ["N", 0.0, 0.0, 0.1765], ["N", 0.1667, 0.3333, 0.1765], ["N", 0.3333, 0.6667, 0.1765], ["N", 0.3333, 0.1667, 0.1765], ["N", 0.5, 0.5, 0.1765], ["N", 0.6667, 0.8333, 0.1765], ["N", 0.5, 0.0, 0.1765], ["N", 0.6667, 0.3333, 0.1765], ["N", 0.8333, 0.6667, 0.1765], ["N", 0.8333, 0.1667, 0.1765], ["Ga", 0.0, 0.5, 0.2175], ["Ga", 0.1667, 0.8333, 0.2175], ["Ga", 0.0, 0.0, 0.2175], ["Ga", 0.1667, 0.3333, 0.2175], ["Ga", 0.3333, 0.6667, 0.2175], ["Ga", 0.3333, 0.1667, 0.2175], ["Ga", 0.5, 0.5, 0.2175], ["Ga", 0.6667, 0.8333, 0.2175], ["Ga", 0.5, 0.0, 0.2175], ["Ga", 0.6667, 0.3333, 0.2175], ["Ga", 0.8333, 0.6667, 0.2175], ["Ga", 0.8333, 0.1667, 0.2175], ["N", 0.1667, 0.6667, 0.2309], ["N", 0.3333, 1.0, 0.2309], ["N", 0.1667, 0.1667, 0.2309], ["N", 0.3333, 0.5, 0.2309], ["N", 0.5, 0.8333, 0.2309], ["N", 0.5, 0.3333, 0.2309], ["N", 0.6667, 0.6667, 0.2309], ["N", 0.8333, 1.0, 0.2309], ["N", 0.6667, 0.1667, 0.2309], ["N", 0.8333, 0.5, 0.2309], ["N", 0.0, 0.8333, 0.2309], ["N", 1.0, 0.3333, 0.2309], ["H", 0.3333, 1.0, 0.2522], ["H", 0.1667, 0.1667, 0.2522], ["H", 0.3333, 0.5, 0.2522], ["H", 0.5, 0.8333, 0.2522], ["H", 0.6667, 0.6667, 0.2522], ["H", 0.6667, 0.1667, 0.2522], ["H", 0.8333, 0.5, 0.2522], ["H", 0.0, 0.8333, 0.2522], ["H", 1.0, 0.3333, 0.2522], ["O", 0.347, 0.7766, 0.8083], ["Al", 0.6558, 0.4492, 0.7845], ["O", 0.0486, 0.9797, 0.7974], ["O", 0.5078, 0.6475, 0.6718], ["O", 0.8183, 0.4109, 0.6735], ["O", 0.6792, 0.8934, 0.6343], ["Al", 0.0097, 0.8059, 0.6417], ["Ge", 0.0797, 0.1469, 0.7009], ["O", 0.2475, 0.4727, 0.7639], ["O", 0.7314, 0.8556, 0.9616], ["O", 0.6914, 0.6154, 0.8124], ["O", 0.685, 0.2981, 0.7793], ["O", 0.5172, 0.8293, 0.7243], ["O", 0.963, 0.4491, 0.6237], ["Ge", 0.0391, 0.1664, 0.8791], ["O", 0.9277, 0.4348, 0.9653], ["Al", 0.9141, 0.8205, 0.7104], ["Ge", 0.8582, 0.0333, 0.942], ["O", 0.8196, 0.6594, 0.9645], ["O", 0.6711, 0.2359, 0.8587], ["O", 0.0888, 0.2683, 0.7239], ["Al", 0.6594, 0.6452, 0.7489], ["Ge", 0.6624, 0.2342, 0.821], ["O", 0.1433, 0.6823, 0.6675], ["O", 0.7211, 0.004, 0.9184], ["O", 0.2895, 0.911, 0.7152], ["O", 0.7653, 0.5636, 0.7575], ["O", 0.8792, 0.5553, 0.9176], ["O", 0.7066, 0.6772, 0.914], ["O", 0.6045, 0.3097, 0.9597], ["O", 0.5171, 0.4739, 0.7695], ["O", 0.8684, 0.166, 0.9627], ["O", 0.3265, 0.988, 0.6665], ["O", 0.1888, 0.3268, 0.9588], ["Al", 0.6267, 0.5006, 0.843], ["O", 0.2964, 0.0178, 0.8227], ["Al", 0.6804, 0.2643, 0.6918], ["O", 0.3473, 0.7261, 0.6257], ["O", 0.7922, 0.8179, 0.6781], ["O", 0.8011, 0.628, 0.704], ["Ge", 0.3994, 0.9359, 0.8233], ["O", 0.3502, 0.5207, 0.8102], ["Ge", 0.9211, 0.4325, 0.9298], ["O", 0.3693, 0.5085, 0.9155], ["Ge", 0.8318, 0.2797, 0.8738], ["O", 0.1651, 0.8378, 0.6252], ["O", 0.2341, 0.1616, 0.6854], ["O", 0.3468, 0.1863, 0.6255], ["Ge", 0.7616, 0.4712, 0.6457], ["O", 0.4666, 0.469, 0.8598], ["O", 0.3096, 0.2234, 0.9149], ["O", 0.0387, 0.0482, 0.8539], ["O", 0.6068, 0.3652, 0.8193], ["O", 0.5291, 0.6537, 0.6145], ["Ge", 0.0146, 0.3334, 0.6374], ["O", 0.8009, 0.9435, 0.8133], ["O", 0.7278, 0.0717, 0.7547], ["Al", 0.4702, 0.9358, 0.7017], ["Al", 0.4127, 0.5834, 0.8445], ["Al", 0.1173, 0.4307, 0.7365], ["O", 0.6582, 0.331, 0.6235], ["O", 0.8824, 0.16, 0.6272], ["Al", 0.4394, 0.6674, 0.7042], ["O", 0.5524, 0.3894, 0.9088], ["O", 0.4836, 0.02, 0.6271], ["Ge", 0.9898, 0.3426, 0.8007], ["Ge", 0.9777, 0.0523, 0.8201], ["O", 0.3075, 0.6191, 0.8669], ["Ge", 0.4539, 0.1462, 0.6448], ["Al", 0.8707, 0.5493, 0.7278], ["Ge", 0.842, 0.9624, 0.6517], ["O", 0.5301, 0.9653, 0.9635], ["O", 0.8341, 0.2666, 0.8182], ["Al", 0.6744, 0.8982, 0.7458], ["O", 0.446, 0.8301, 0.9118], ["Ge", 0.6881, 0.6814, 0.95], ["O", 0.4269, 0.8179, 0.6733], ["Al", 0.2927, 0.8198, 0.6485], ["Ge", 0.2274, 0.0548, 0.7934], ["Ge", 0.7264, 0.5355, 0.9026], ["Ge", 0.6723, 0.7682, 0.8099], ["Ge", 0.6564, 0.6314, 0.6839], ["O", 0.0418, 0.8525, 0.6777], ["O", 0.256, 0.5551, 0.7085], ["O", 0.0985, 0.4715, 0.9179], ["O", 0.2657, 0.6144, 0.9633], ["Ge", 0.2051, 0.9892, 0.6915], ["O", 0.0098, 0.7418, 0.7334], ["O", 0.6188, 0.7589, 0.7738], ["O", 0.5364, 0.2473, 0.6735], ["O", 0.7522, 0.3452, 0.7261], ["Ge", 0.346, 0.794, 0.882], ["O", 0.9527, 0.3417, 0.763], ["Al", 0.1719, 0.1642, 0.9416], ["O", 0.1694, 0.7165, 0.8884], ["O", 0.5641, 0.7411, 0.8378], ["Ge", 0.183, 0.816, 0.7459], ["O", 0.3143, 0.1531, 0.9612], ["O", 0.5234, 0.5709, 0.9646], ["O", 0.9395, 0.0934, 0.6767], ["O", 0.8094, 0.2831, 0.9108], ["O", 0.493, 0.1029, 0.9177], ["O", 0.8823, 0.1538, 0.8685], ["O", 0.6202, 0.0933, 0.7014], ["O", 0.0626, 0.9936, 0.7188], ["Ge", 0.1127, 0.5417, 0.6868], ["O", 0.2113, 0.686, 0.7583], ["O", 0.7836, 0.8261, 0.7348], ["Al", 0.5013, 0.7453, 0.6433], ["O", 0.015, 0.0273, 0.9608], ["Ge", 0.4704, 0.2348, 0.9338], ["O", 0.8722, 0.6421, 0.6275], ["O", 0.0158, 0.5074, 0.719], ["O", 0.5538, 0.5991, 0.7176], ["O", 0.9777, 0.4365, 0.8648], ["O", 0.0979, 0.5148, 0.8075], ["Ge", 0.2477, 0.4901, 0.9394], ["Al", 0.1303, 0.5438, 0.8815], ["Al", 0.3706, 0.3808, 0.8932], ["O", 0.1955, 0.3224, 0.8779], ["O", 0.956, 0.931, 0.6284], ["O", 0.5577, 0.0636, 0.809], ["O", 0.0165, 0.1129, 0.9157], ["O", 0.4296, 0.9313, 0.859], ["O", 0.0514, 0.2276, 0.8081], ["O", 0.3028, 0.2373, 0.7881], ["Al", 0.2537, 0.6212, 0.7895], ["O", 0.7544, 0.5485, 0.8673], ["O", 0.6399, 0.5198, 0.657], ["Ge", 0.7655, 0.2432, 0.7539], ["Ge", 0.3456, 0.4099, 0.7827], ["Ge", 0.5589, 0.9922, 0.9279], ["O", 0.1717, 0.3605, 0.6238], ["O", 0.2556, 0.9685, 0.766], ["O", 0.0532, 0.3756, 0.6728]]}, "structure_after_r2scan": {"lattice_angstrom": [[9.567, 5.524, 0.0], [-9.567, 5.524, 0.0], [0.0, 0.0, 47.768]], "sites_fractional": [["Ga", 0.9983, 0.4933, 0.5862], ["Ga", 0.1711, 0.8339, 0.5863], ["Ga", 0.9939, 0.9935, 0.5881], ["Ga", 0.1676, 0.3336, 0.5863], ["Ga", 0.3369, 0.6687, 0.5886], ["Ga", 0.3337, 0.1697, 0.5874], ["Ga", 0.5024, 0.5159, 0.5876], ["Ga", 0.6555, 0.8188, 0.5903], ["Ga", 0.4996, 0.0038, 0.5886], ["Ga", 0.6659, 0.3346, 0.5852], ["Ga", 0.8381, 0.6615, 0.5863], ["Ga", 0.8336, 0.1611, 0.5883], ["N", 0.1659, 0.6637, 0.5744], ["N", 0.3344, 0.0027, 0.5736], ["N", 0.1614, 0.1611, 0.5751], ["N", 0.3313, 0.5012, 0.5732], ["N", 0.5018, 0.8387, 0.5745], ["N", 0.4987, 0.3414, 0.5743], ["N", 0.6786, 0.6684, 0.5731], ["N", 0.8266, 0.9907, 0.5756], ["N", 0.6688, 0.1665, 0.5748], ["N", 0.8353, 0.4981, 0.5728], ["N", 0.0018, 0.8321, 0.5745], ["N", 0.997, 0.3263, 0.5729], ["Ga", 0.1671, 0.666, 0.5334], ["Ga", 0.3341, 0.0006, 0.5331], ["Ga", 0.1658, 0.1657, 0.5336], ["Ga", 0.3331, 0.5006, 0.5329], ["Ga", 0.5007, 0.8345, 0.5338], ["Ga", 0.4994, 0.3352, 0.5334], ["Ga", 0.6684, 0.6674, 0.5329], ["Ga", 0.8317, 0.9982, 0.5341], ["Ga", 0.6671, 0.1657, 0.5335], ["Ga", 0.8338, 0.5001, 0.5324], ["Ga", 0.0001, 0.8333, 0.5332], ["Ga", 0.9993, 0.3321, 0.5328], ["N", 0.0, 0.5, 0.5196], ["N", 0.1667, 0.8333, 0.5196], ["N", 0.0, 0.0, 0.5196], ["N", 0.1667, 0.3333, 0.5196], ["N", 0.3333, 0.6667, 0.5196], ["N", 0.3333, 0.1667, 0.5196], ["N", 0.5, 0.5, 0.5196], ["N", 0.6667, 0.8333, 0.5196], ["N", 0.5, 0.0, 0.5196], ["N", 0.6667, 0.3333, 0.5196], ["N", 0.8333, 0.6667, 0.5196], ["N", 0.8333, 0.1667, 0.5196], ["Ga", 0.0, 0.5, 0.4786], ["Ga", 0.1667, 0.8333, 0.4786], ["Ga", 0.0, 0.0, 0.4786], ["Ga", 0.1667, 0.3333, 0.4786], ["Ga", 0.3333, 0.6667, 0.4786], ["Ga", 0.3333, 0.1667, 0.4786], ["Ga", 0.5, 0.5, 0.4786], ["Ga", 0.6667, 0.8333, 0.4786], ["Ga", 0.5, 0.0, 0.4786], ["Ga", 0.6667, 0.3333, 0.4786], ["Ga", 0.8333, 0.6667, 0.4786], ["Ga", 0.8333, 0.1667, 0.4786], ["N", 0.1667, 0.6667, 0.4652], ["N", 0.3333, 1.0, 0.4652], ["N", 0.1667, 0.1667, 0.4652], ["N", 0.3333, 0.5, 0.4652], ["N", 0.5, 0.8333, 0.4652], ["N", 0.5, 0.3333, 0.4652], ["N", 0.6667, 0.6667, 0.4652], ["N", 0.8333, 1.0, 0.4652], ["N", 0.6667, 0.1667, 0.4652], ["N", 0.8333, 0.5, 0.4652], ["N", 0.0, 0.8333, 0.4652], ["N", 1.0, 0.3333, 0.4652], ["Ga", 0.1667, 0.6667, 0.4243], ["Ga", 0.3333, 1.0, 0.4243], ["Ga", 0.1667, 0.1667, 0.4243], ["Ga", 0.3333, 0.5, 0.4243], ["Ga", 0.5, 0.8333, 0.4243], ["Ga", 0.5, 0.3333, 0.4243], ["Ga", 0.6667, 0.6667, 0.4243], ["Ga", 0.8333, 1.0, 0.4243], ["Ga", 0.6667, 0.1667, 0.4243], ["Ga", 0.8333, 0.5, 0.4243], ["Ga", 0.0, 0.8333, 0.4243], ["Ga", 1.0, 0.3333, 0.4243], ["N", 0.0, 0.5, 0.4109], ["N", 0.1667, 0.8333, 0.4109], ["N", 0.0, 0.0, 0.4109], ["N", 0.1667, 0.3333, 0.4109], ["N", 0.3333, 0.6667, 0.4109], ["N", 0.3333, 0.1667, 0.4109], ["N", 0.5, 0.5, 0.4109], ["N", 0.6667, 0.8333, 0.4109], ["N", 0.5, 0.0, 0.4109], ["N", 0.6667, 0.3333, 0.4109], ["N", 0.8333, 0.6667, 0.4109], ["N", 0.8333, 0.1667, 0.4109], ["Ga", 0.0, 0.5, 0.3699], ["Ga", 0.1667, 0.8333, 0.3699], ["Ga", 0.0, 0.0, 0.3699], ["Ga", 0.1667, 0.3333, 0.3699], ["Ga", 0.3333, 0.6667, 0.3699], ["Ga", 0.3333, 0.1667, 0.3699], ["Ga", 0.5, 0.5, 0.3699], ["Ga", 0.6667, 0.8333, 0.3699], ["Ga", 0.5, 0.0, 0.3699], ["Ga", 0.6667, 0.3333, 0.3699], ["Ga", 0.8333, 0.6667, 0.3699], ["Ga", 0.8333, 0.1667, 0.3699], ["N", 0.1667, 0.6667, 0.3565], ["N", 0.3333, 1.0, 0.3565], ["N", 0.1667, 0.1667, 0.3565], ["N", 0.3333, 0.5, 0.3565], ["N", 0.5, 0.8333, 0.3565], ["N", 0.5, 0.3333, 0.3565], ["N", 0.6667, 0.6667, 0.3565], ["N", 0.8333, 1.0, 0.3565], ["N", 0.6667, 0.1667, 0.3565], ["N", 0.8333, 0.5, 0.3565], ["N", 0.0, 0.8333, 0.3565], ["N", 1.0, 0.3333, 0.3565], ["H", 0.3333, 1.0, 0.3351], ["H", 0.1667, 0.1667, 0.3351], ["H", 0.3333, 0.5, 0.3351], ["H", 0.5, 0.8333, 0.3351], ["H", 0.6667, 0.6667, 0.3351], ["H", 0.6667, 0.1667, 0.3351], ["H", 0.8333, 0.5, 0.3351], ["H", 0.0, 0.8333, 0.3351], ["H", 1.0, 0.3333, 0.3351], ["Ga", 0.9942, 0.4961, 1.0], ["Ga", 0.169, 0.835, 0.0063], ["Ga", 0.9998, 0.0031, 0.9996], ["Ga", 0.1682, 0.3334, 0.9992], ["Ga", 0.3316, 0.6615, 0.9987], ["Ga", 0.3356, 0.1699, 0.9996], ["Ga", 0.5045, 0.5075, 0.0006], ["Ga", 0.6712, 0.8379, 0.0006], ["Ga", 0.5067, 0.9994, 0.999], ["Ga", 0.6613, 0.3329, 0.9961], ["Ga", 0.8322, 0.6643, 0.0017], ["Ga", 0.8375, 0.1708, 0.9996], ["N", 0.1641, 0.6651, 0.013], ["N", 0.3389, 0.0022, 0.0126], ["N", 0.1677, 0.1673, 0.0131], ["N", 0.3326, 0.4981, 0.0134], ["N", 0.4983, 0.8279, 0.0129], ["N", 0.4994, 0.3366, 0.0129], ["N", 0.6702, 0.6726, 0.015], ["N", 0.8355, 0.003, 0.0141], ["N", 0.6688, 0.1703, 0.0121], ["N", 0.8279, 0.4956, 0.0136], ["N", 0.0021, 0.8366, 0.0131], ["N", 0.0051, 0.3357, 0.0135], ["Ga", 0.1662, 0.6644, 0.0546], ["Ga", 0.3363, 0.0023, 0.0546], ["Ga", 0.167, 0.1675, 0.054], ["Ga", 0.3331, 0.4992, 0.054], ["Ga", 0.4999, 0.8321, 0.0539], ["Ga", 0.501, 0.3345, 0.0537], ["Ga", 0.6666, 0.6675, 0.0549], ["Ga", 0.8333, 0.0005, 0.0544], ["Ga", 0.6677, 0.1685, 0.0533], ["Ga", 0.8314, 0.4981, 0.054], ["Ga", 0.9985, 0.834, 0.0549], ["Ga", 0.001, 0.3332, 0.0541], ["N", 0.0, 0.5, 0.0678], ["N", 0.1667, 0.8333, 0.0678], ["N", 0.0, 0.0, 0.0678], ["N", 0.1667, 0.3333, 0.0678], ["N", 0.3333, 0.6667, 0.0678], ["N", 0.3333, 0.1667, 0.0678], ["N", 0.5, 0.5, 0.0678], ["N", 0.6667, 0.8333, 0.0678], ["N", 0.5, 0.0, 0.0678], ["N", 0.6667, 0.3333, 0.0678], ["N", 0.8333, 0.6667, 0.0678], ["N", 0.8333, 0.1667, 0.0678], ["Ga", 0.0, 0.5, 0.1087], ["Ga", 0.1667, 0.8333, 0.1087], ["Ga", 0.0, 0.0, 0.1087], ["Ga", 0.1667, 0.3333, 0.1087], ["Ga", 0.3333, 0.6667, 0.1087], ["Ga", 0.3333, 0.1667, 0.1087], ["Ga", 0.5, 0.5, 0.1087], ["Ga", 0.6667, 0.8333, 0.1087], ["Ga", 0.5, 0.0, 0.1087], ["Ga", 0.6667, 0.3333, 0.1087], ["Ga", 0.8333, 0.6667, 0.1087], ["Ga", 0.8333, 0.1667, 0.1087], ["N", 0.1667, 0.6667, 0.1221], ["N", 0.3333, 1.0, 0.1221], ["N", 0.1667, 0.1667, 0.1221], ["N", 0.3333, 0.5, 0.1221], ["N", 0.5, 0.8333, 0.1221], ["N", 0.5, 0.3333, 0.1221], ["N", 0.6667, 0.6667, 0.1221], ["N", 0.8333, 1.0, 0.1221], ["N", 0.6667, 0.1667, 0.1221], ["N", 0.8333, 0.5, 0.1221], ["N", 0.0, 0.8333, 0.1221], ["N", 1.0, 0.3333, 0.1221], ["Ga", 0.1667, 0.6667, 0.1631], ["Ga", 0.3333, 1.0, 0.1631], ["Ga", 0.1667, 0.1667, 0.1631], ["Ga", 0.3333, 0.5, 0.1631], ["Ga", 0.5, 0.8333, 0.1631], ["Ga", 0.5, 0.3333, 0.1631], ["Ga", 0.6667, 0.6667, 0.1631], ["Ga", 0.8333, 1.0, 0.1631], ["Ga", 0.6667, 0.1667, 0.1631], ["Ga", 0.8333, 0.5, 0.1631], ["Ga", 0.0, 0.8333, 0.1631], ["Ga", 1.0, 0.3333, 0.1631], ["N", 0.0, 0.5, 0.1765], ["N", 0.1667, 0.8333, 0.1765], ["N", 0.0, 0.0, 0.1765], ["N", 0.1667, 0.3333, 0.1765], ["N", 0.3333, 0.6667, 0.1765], ["N", 0.3333, 0.1667, 0.1765], ["N", 0.5, 0.5, 0.1765], ["N", 0.6667, 0.8333, 0.1765], ["N", 0.5, 0.0, 0.1765], ["N", 0.6667, 0.3333, 0.1765], ["N", 0.8333, 0.6667, 0.1765], ["N", 0.8333, 0.1667, 0.1765], ["Ga", 0.0, 0.5, 0.2175], ["Ga", 0.1667, 0.8333, 0.2175], ["Ga", 0.0, 0.0, 0.2175], ["Ga", 0.1667, 0.3333, 0.2175], ["Ga", 0.3333, 0.6667, 0.2175], ["Ga", 0.3333, 0.1667, 0.2175], ["Ga", 0.5, 0.5, 0.2175], ["Ga", 0.6667, 0.8333, 0.2175], ["Ga", 0.5, 0.0, 0.2175], ["Ga", 0.6667, 0.3333, 0.2175], ["Ga", 0.8333, 0.6667, 0.2175], ["Ga", 0.8333, 0.1667, 0.2175], ["N", 0.1667, 0.6667, 0.2309], ["N", 0.3333, 1.0, 0.2309], ["N", 0.1667, 0.1667, 0.2309], ["N", 0.3333, 0.5, 0.2309], ["N", 0.5, 0.8333, 0.2309], ["N", 0.5, 0.3333, 0.2309], ["N", 0.6667, 0.6667, 0.2309], ["N", 0.8333, 1.0, 0.2309], ["N", 0.6667, 0.1667, 0.2309], ["N", 0.8333, 0.5, 0.2309], ["N", 0.0, 0.8333, 0.2309], ["N", 1.0, 0.3333, 0.2309], ["H", 0.3333, 1.0, 0.2522], ["H", 0.1667, 0.1667, 0.2522], ["H", 0.3333, 0.5, 0.2522], ["H", 0.5, 0.8333, 0.2522], ["H", 0.6667, 0.6667, 0.2522], ["H", 0.6667, 0.1667, 0.2522], ["H", 0.8333, 0.5, 0.2522], ["H", 0.0, 0.8333, 0.2522], ["H", 1.0, 0.3333, 0.2522], ["O", 0.3379, 0.7776, 0.8079], ["Al", 0.645, 0.4497, 0.7844], ["O", 0.0357, 0.9806, 0.7965], ["O", 0.502, 0.6495, 0.6716], ["O", 0.8123, 0.4122, 0.6736], ["O", 0.6752, 0.8942, 0.6341], ["Al", 0.0055, 0.8073, 0.6417], ["Ge", 0.075, 0.1484, 0.7012], ["O", 0.2373, 0.4727, 0.7642], ["O", 0.7282, 0.8545, 0.9614], ["O", 0.6807, 0.6172, 0.8122], ["O", 0.6768, 0.3004, 0.7791], ["O", 0.5082, 0.83, 0.7243], ["O", 0.9602, 0.4471, 0.6235], ["Ge", 0.0324, 0.1626, 0.8787], ["O", 0.9267, 0.4368, 0.9651], ["Al", 0.9047, 0.8219, 0.7104], ["Ge", 0.8546, 0.0326, 0.9419], ["O", 0.8183, 0.6596, 0.9642], ["O", 0.665, 0.2373, 0.8585], ["O", 0.0819, 0.2688, 0.7243], ["Al", 0.6484, 0.6457, 0.7489], ["Ge", 0.6536, 0.2359, 0.8208], ["O", 0.1347, 0.6807, 0.6673], ["O", 0.717, 0.0023, 0.9182], ["O", 0.2816, 0.9109, 0.7155], ["O", 0.7536, 0.5636, 0.7573], ["O", 0.8739, 0.5528, 0.9168], ["O", 0.7023, 0.6762, 0.9139], ["O", 0.6033, 0.3092, 0.9592], ["O", 0.5054, 0.4738, 0.7697], ["O", 0.8612, 0.1646, 0.9623], ["O", 0.3203, 0.9868, 0.6669], ["O", 0.1838, 0.3264, 0.9583], ["Al", 0.6189, 0.5034, 0.8428], ["O", 0.2793, 0.012, 0.8229], ["Al", 0.6727, 0.2656, 0.6916], ["O", 0.3441, 0.7288, 0.6255], ["O", 0.7871, 0.821, 0.678], ["O", 0.7938, 0.6303, 0.7039], ["Ge", 0.3875, 0.936, 0.8231], ["O", 0.3377, 0.5178, 0.8107], ["Ge", 0.9149, 0.4301, 0.9297], ["O", 0.3621, 0.5061, 0.9145], ["Ge", 0.8259, 0.2811, 0.8735], ["O", 0.1608, 0.8386, 0.6252], ["O", 0.2291, 0.1615, 0.6859], ["O", 0.3393, 0.1827, 0.6253], ["Ge", 0.7564, 0.4739, 0.6458], ["O", 0.4591, 0.4698, 0.8599], ["O", 0.3051, 0.2212, 0.9148], ["O", 0.0254, 0.0424, 0.8533], ["O", 0.5991, 0.3678, 0.8193], ["O", 0.524, 0.6541, 0.6142], ["Ge", 0.0115, 0.3322, 0.6375], ["O", 0.788, 0.9438, 0.8129], ["O", 0.7178, 0.0728, 0.7545], ["Al", 0.4613, 0.9363, 0.7016], ["Al", 0.4003, 0.5814, 0.845], ["Al", 0.1097, 0.4314, 0.7364], ["O", 0.6562, 0.3368, 0.6232], ["O", 0.8796, 0.1579, 0.6273], ["Al", 0.431, 0.6694, 0.7037], ["O", 0.5476, 0.387, 0.9083], ["O", 0.4803, 0.0219, 0.6271], ["Ge", 0.98, 0.3421, 0.8005], ["Ge", 0.9649, 0.0513, 0.8197], ["O", 0.295, 0.6207, 0.8667], ["Ge", 0.4451, 0.1431, 0.645], ["Al", 0.8617, 0.5508, 0.7278], ["Ge", 0.8388, 0.9665, 0.6513], ["O", 0.5233, 0.9617, 0.9632], ["O", 0.8233, 0.2628, 0.8177], ["Al", 0.6646, 0.8987, 0.7458], ["O", 0.4432, 0.8305, 0.9111], ["Ge", 0.6857, 0.6805, 0.9499], ["O", 0.4183, 0.8163, 0.6737], ["Al", 0.2854, 0.8176, 0.6487], ["Ge", 0.2147, 0.0535, 0.7934], ["Ge", 0.7206, 0.5341, 0.9021], ["Ge", 0.6591, 0.7681, 0.8099], ["Ge", 0.6498, 0.6343, 0.6839], ["O", 0.0358, 0.8528, 0.6776], ["O", 0.2474, 0.556, 0.7085], ["O", 0.0936, 0.4746, 0.9174], ["O", 0.2661, 0.6151, 0.9628], ["Ge", 0.1977, 0.9882, 0.6918], ["O", 0.001, 0.742, 0.7336], ["O", 0.6071, 0.7589, 0.7737], ["O", 0.53, 0.2494, 0.6731], ["O", 0.7427, 0.346, 0.726], ["Ge", 0.3399, 0.7974, 0.8819], ["O", 0.9437, 0.3416, 0.7628], ["Al", 0.168, 0.1635, 0.9415], ["O", 0.164, 0.7258, 0.8888], ["O", 0.5505, 0.7394, 0.8378], ["Ge", 0.1737, 0.8163, 0.7461], ["O", 0.312, 0.1541, 0.9612], ["O", 0.5213, 0.5664, 0.964], ["O", 0.9365, 0.0953, 0.6767], ["O", 0.8037, 0.2808, 0.9107], ["O", 0.4883, 0.101, 0.9175], ["O", 0.8798, 0.1584, 0.8677], ["O", 0.6116, 0.0938, 0.7009], ["O", 0.0531, 0.9931, 0.7188], ["Ge", 0.1025, 0.5404, 0.6868], ["O", 0.2018, 0.6864, 0.7585], ["O", 0.7731, 0.8264, 0.7348], ["Al", 0.4973, 0.7468, 0.6429], ["O", 0.0119, 0.0287, 0.9608], ["Ge", 0.4665, 0.2335, 0.9338], ["O", 0.869, 0.6434, 0.6276], ["O", 0.0063, 0.5068, 0.7189], ["O", 0.5449, 0.6002, 0.7175], ["O", 0.9682, 0.4416, 0.865], ["O", 0.0866, 0.5145, 0.8074], ["Ge", 0.2429, 0.4895, 0.9388], ["Al", 0.1196, 0.5523, 0.8816], ["Al", 0.3646, 0.377, 0.8929], ["O", 0.1914, 0.3147, 0.8769], ["O", 0.9517, 0.9316, 0.6283], ["O", 0.543, 0.0671, 0.8086], ["O", 0.0105, 0.1107, 0.9155], ["O", 0.4226, 0.9327, 0.8586], ["O", 0.0417, 0.227, 0.808], ["O", 0.2953, 0.2366, 0.7882], ["Al", 0.2426, 0.6211, 0.7896], ["O", 0.7477, 0.5514, 0.8668], ["O", 0.6352, 0.523, 0.6571], ["Ge", 0.7565, 0.2444, 0.7538], ["Ge", 0.3343, 0.4087, 0.7832], ["Ge", 0.5551, 0.991, 0.9278], ["O", 0.1685, 0.3599, 0.6239], ["O", 0.2454, 0.9705, 0.7657], ["O", 0.0474, 0.3751, 0.6729]]}, "definitions": "The barrier for holes is the channel's valence edge less the insulator's, and that for electrons is the insulator's conduction edge less the channel's. By our own rule, the glass's valence edge passes over one filled level for every 20 anions, which in oxides usually puts it 0.2 to 0.7 eV under the highest, and with nitrogen can put it further. Its conduction edge passes over up to as many empty levels that are spread over fewer than ten atoms.", "run_times": ["r²SCAN and HSE06 on the channel's crystal (4 atoms): 11 s on 16 vCPUs (Intel Xeon).", "melt, quench and vibrations of the glass with PET-MAD, 6 runs (112 atoms): 2,410 to 2,509 s each on 4 vCPUs (AMD EPYC).", "r²SCAN relaxation of the glass in the DFT code, 6 runs (112 atoms): 117 to 485 s each on 16 vCPUs (AMD EPYC, Intel Xeon).", "levels of the glass in the DFT code, once with HSE06 and twice with dielectric-dependent PBE0, 6 runs (112 atoms): 287 to 1,444 s each on 16 vCPUs (AMD EPYC, Intel Xeon).", "melt and quench of the insulator on the channel with PET-MAD, 10 runs (303 atoms): 729 to 2,668 s each on 16 vCPUs (AMD EPYC, Intel Xeon).", "r²SCAN relaxation of the stack in the DFT code, 10 runs (393 atoms): 358 to 1,176 s each on 16 vCPUs (AMD EPYC, Intel Xeon)."]}